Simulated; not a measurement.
{"formula": "Cu2CdSiSeS3", "space_group": "Cm", "property": "doping limits", "method": {"name": "r²SCAN supercells of the charged native defects, at one k-point, corrected for their size, and set against HSE06's band edges", "program": "VASP 6.6.1, with our DFT code for the band edges and the permittivity, and pydefect 0.10.1 for the correction", "known_error": "Where two crystals' limits differed by 0.75 eV or more, the one with the lower value had reached the higher measured carrier density in 26 of 26 p-type pairs, mostly against three oxides, and 36 of 47 n-type ones, and in wide gaps the limits can be too hopeful by 0.7 eV or more."}, "notes": ["A limit is the Fermi level at which the first of these native defects costs nothing, and says nothing of whether a dopant dissolves or is shallow.", "The remaining notes are on the crystal's structure and ground state.", "r²SCAN puts Cu's and Ag's filled d levels too high, so such a compound's gap is typically 0.6 to 1.1 eV too narrow, and can close."], "structure": {"cell": {"a": 7.823, "b": 7.805, "c": 6.473, "beta": 126.49}, "sites": [["Cu", "4b", 0, 0.2357, 0], ["Cd", "2a", 0.4908, 0, 0.4784], ["Si", "2a", 0.9813, 0, 0.4806], ["Se", "2a", 0.3443, 0, 0.7537], ["S", "2a", 0.8945, 0, 0.7394], ["S", "4b", 0.3595, 0.2823, 0.2265]], "relaxed_in": "r²SCAN", "starting_structure": "a calculated one from the Open Quantum Materials Database"}, "values": {"host_band_gap_eV": 2.09, "p_type_limit_above_valence_band_eV": 0.2, "n_type_limit_below_conduction_band_eV": 0.94, "growth_for_these_limits": "the best for each doping"}, "ground_state": {"method": "r²SCAN", "program": "our DFT code", "energy_above_hull_meV_per_atom": 14, "magnetic_order": "none"}, "notes_on_the_results": {"notes": ["The limits are from vacancies of Cu, Cd, Si, Se and S; the vacancy of a whole SiSeS₃ ion; interstitial Cu, Cd, Si, Se and S; the antisites S on Cu, S on Cd, S on Si, Se on Cu, Se on Cd, Se on Si, Cu on S, Cu on Se, Cd on S, Cd on Se, Cd on Cu, Si on Cu, Si on Cd, Cu on Cd, Cu on Si, Cd on Si, Si on S and Si on Se. Net charges are in brackets, with any spin. With its electrons paired, each is taken at its usual charges, or, if it has none, at growing charges of both signs, up to one that is too great for it, and beyond 4 only as far as its ions' full charges lead. Unpaired electrons are tried where one of those states has a level for them. A listed state needn't be the defect's stable one anywhere in the gap, and at a high charge may include carriers that the host traps beside it. No molecular ion was calculated as an interstitial. The supercell has 48 atoms, and its images lie 10.1 Å apart. There, at one mean-value k-point, away from Γ, VASP relaxed 128 defect structures with PBEsol, and then, with r²SCAN, each defect's best at each charge that it held. A relaxation stops, often at its first step in the second functional, once it is predicted to gain under 4 meV more in the first or 8 meV in the second, and that gain is counted. One that runs out of steps may have up to 50 meV left. The size correction (after Kumagai and Oba) uses a static permittivity of 9.2 to 10.3 by axis.", "Aligned by the mean electrostatic potential, HSE06's valence-band top lies 0.71 eV below r²SCAN's, and its conduction-band bottom 0.13 eV above r²SCAN's, whose gap is 1.25 eV with the supercell's settings. The chemical potentials are bounded by the crystal's competing phases, calculated in our DFT code with r²SCAN at 0 K. Any lower form of its own formula is ignored. These energies put the crystal 14 meV per atom above its competing phases of other formulas, which is within the functional's error, so it is taken as level with them, which narrows the chemical potentials' range or fixes them.", "p-type limit: 0.20 eV, counted from the valence-band top into the gap. With the Fermi level there, Cd on Cu (+) costs nothing. By HSE06's edges that is too near the edge to tell whether p-type doping is hindered. This is with chemical potentials, counted from the elements at 0 K, of −0.03 eV for Cu, −0.86 eV for Cd, −0.28 eV for Si, −0.66 eV for Se and −1.00 eV for S, in equilibrium with solid CdSe from the Materials Project, solid Cu₄Si from our own calculations, solid SiS₂ from the Materials Project, solid Cu₅Si₂S₇ (structure by analogy) and solid Cd₄SiSe₆ from the Materials Project. The limit depends on how stable solid Cu₄Si and solid Cu₅Si₂S₇ really are, for which only a predicted structure was used.", "In that growth, with the Fermi level at the valence-band top, the formation energies, in the order in which the donors would pin it, are −0.20 eV for Cd on Cu (+), 0.18 eV for Si on Cd (2+), 0.48 eV for Si on Cu (3+), 0.32 eV for interstitial Cu (+), 0.91 eV for the S vacancy (2+), 2.25 eV for interstitial Si (4+), 1.15 eV for the Se vacancy (2+), 1.27 eV for Cd on S (2+), 1.32 eV for Si on Cu (2+, spin 1/2), 3.04 eV for the SiSeS₃ vacancy (4+), 1.55 eV for Cd on Se (2+), 1.67 eV for interstitial Cd (2+), 2.72 eV for interstitial Si (3+, spin 1/2), 0.93 eV for Si on Cd (+, spin 1/2), 1.37 eV for Cu on S (+), 1.62 eV for Cu on Se (+), 3.88 eV for S on Si (2+), 2.00 eV for the S vacancy (+, spin 1/2), 2.06 eV for Cd on S (+, spin 1/2), 2.12 eV for the Se vacancy (+, spin 1/2), 2.18 eV for Cd on Se (+, spin 1/2), 2.72 eV for interstitial Cd (+, spin 1/2), 2.79 eV for Se on Cu (+), 2.88 eV for Se on Cd (+, spin 1/2), 3.39 eV for Se on Si (+, spin 1/2) and 4.09 eV for S on Si (+, spin 1/2). Cd on Cu (+) has 3 S at 2.52 Å and 1 Se at 2.62 Å, where Cu had 3 S at 2.30 Å and 1 Se at 2.44 Å.", "n-type limit: 0.94 eV, counted from the conduction-band bottom into the gap. With the Fermi level there, Cu on Cd (−) costs nothing. This is with chemical potentials, counted from the elements at 0 K, of −0.03 eV for Cu, −0.79 eV for Cd, −0.28 eV for Si, −0.74 eV for Se and −1.00 eV for S, in equilibrium with solid CdSe from the Materials Project, solid Cu₄Si from our own calculations, solid SiS₂ from the Materials Project, solid Cu₅Si₂S₇ (structure by analogy) and solid Cu₂CdSiS₄ from the Materials Project. The limit depends on how stable solid Cu₄Si and solid Cu₅Si₂S₇ really are, for which only a predicted structure was used.", "In that growth, with the Fermi level at the conduction-band bottom, the formation energies, in the order in which the acceptors would pin it, are −0.94 eV for Cu on Cd (−), −0.78 eV for the Cu vacancy (−), −1.15 eV for the Cd vacancy (2−), 0.35 eV for Cu on Si (3−), 0.24 eV for Cd on Si (2−), 0.27 eV for Cu on Si (2−, spin 1/2), 1.94 eV for the Si vacancy (4−), 0.53 eV for the Cd vacancy (−, spin 1/2), 1.76 eV for the Si vacancy (3−, spin 1/2), 1.59 eV for Si on Se (2−), 1.60 eV for the Se vacancy (2−), 1.63 eV for Si on S (2−), 2.60 eV for Cu on S (3−), 1.75 eV for the S vacancy (2−), 2.68 eV for Cu on Se (3−), 2.28 eV for Cu on S (2−, spin 1/2), 2.30 eV for Cu on Se (2−, spin 1/2), 5.31 eV for Cd on S (4−), 5.34 eV for Cd on Se (4−), 2.72 eV for interstitial S (2−), 4.39 eV for Cd on Se (3−, spin 1/2), 4.44 eV for Cd on S (3−, spin 1/2), 1.56 eV for the Se vacancy (−, spin 1/2), 3.20 eV for Cd on Se (2−), 3.21 eV for interstitial Se (2−), 1.64 eV for Si on Se (−, spin 1/2), 1.65 eV for the S vacancy (−, spin 1/2), 3.32 eV for Cd on S (2−), 1.76 eV for Cd on Si (−, spin 1/2), 1.80 eV for Si on S (−, spin 1/2), 2.09 eV for Cu on Se (−), 2.16 eV for Cu on S (−), 2.99 eV for interstitial S (−, spin 1/2), 3.14 eV for Cd on Se (−, spin 1/2), 3.29 eV for Cd on S (−, spin 1/2) and 3.44 eV for interstitial Se (−, spin 1/2). Where a defect costs more at a greater charge, by these energies it never takes that charge with the Fermi level in the gap. For a lower form of Cd on S (4−) there is only a rough estimate from PBEsol, by which it would pin the Fermi level later. Cu on Cd (−) has 3 S at 2.32 to 2.40 Å and 1 Se at 2.49 Å, where Cd had 3 S at 2.56 Å and 1 Se at 2.63 Å.", "S on Cu (3+), S on Cu (+), S on Cu (2+), S on Cd (4+), S on Cd (2+), S on Cd (3+), S on Cd (+), Se on Cu (3+), Se on Cu (2+), Se on Cd (4+), Se on Cd (2+), Se on Cd (3+), Se on Si (2+), Cu on S (3+), Cu on S (2+), Cu on Se (3+), Cu on Se (2+), Cd on S (4+), Cd on S (3+), Cd on Se (4+) and Cd on Se (3+) are left out, since each doesn't hold that charge here, and takes electrons from the valence band or from distant atoms. Whether a defect holds a charge was tested only in PBEsol or r²SCAN, so a state that is left out might be held with the Fermi level between r²SCAN's band edge and HSE06's. The p-type limit lies beyond r²SCAN's own band edge, so such a state could pin the Fermi level sooner. A hole or an electron in a wide orbital that is made of a band's own states is taken to move with that band's edge from r²SCAN to HSE06. The formation energies above include that change, which is 0.71 eV for Se on Cd (+, spin 1/2), 0.71 eV for the Cd vacancy (−, spin 1/2) and 0.71 eV for Cd on Si (−, spin 1/2)."]}, "run_times": {"this_property": ["Our DFT code, r²SCAN single point (8 atoms, 60 k-points): 7 s on 4 vCPUs (AMD EPYC 9R45).", "Our DFT code, HSE06 single point with band energies (8 atoms, 100 k-points, bands at 3 k-points): 95 s on 16 vCPUs (AMD EPYC).", "Our DFT code, r²SCAN single point with band energies (8 atoms, 128 k-points, bands at 4 k-points): 14 s on 4 vCPUs (AMD EPYC).", "Our DFT code, r²SCAN DFPT Γ-point phonons, permittivity and Born charges with their ground state (8 atoms, 128 k-points, further k-points of its own for the field's response): 3.9 min on 16 vCPUs (Intel Xeon).", "pydefect, finite-size charge corrections, 191 runs: 1 to 4 s each on 4 vCPUs, summing to 8.0 min.", "Its runs, timed or not, include those on the perfect crystal, and any on an element, but not those behind its hull of competing phases."]}}